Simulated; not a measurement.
{"formula": "TiIrPdAl", "space_group": "I-4m2", "property": "relaxed structure and formation energy", "method": {"name": "r²SCAN", "program": "dft", "known_error": "On alloys and other crystals with few anions or none in our tests, it missed measured formation enthalpies by 0.05 eV per atom and volumes by 1.5% on average. Its competing phases and elements may have used any of our builds. Put on one zero, their energies agreed within 0.13 meV per atom in nine of ten, but about one magnetic run in fifty ended in another state."}, "notes": ["A learned potential took the relaxation's first steps, and DFT finished it. No distortion of lower symmetry was looked for, except any that an order of spins or orbitals brings, so the crystal may be unstable against one.", "The values with spin–orbit coupling rest on a further run, with no atom moved. All the others leave it out.", "The hull is built from a list of measured and predicted phases of these elements, in the same method. Most of those were relaxed by a learned potential and then loosely by DFT, which in a few left the potential's cell as it was.", "In our tests the cohesive energies of 22 transition metals missed by 0.4 eV per atom on average, and a compound carries its elements' errors in proportion.", "The states at the Fermi level are averaged over about 0.1 eV.", "The formation energy is relative to ω-Ti (lower in r²SCAN than its usual form), fcc Ir, fcc Pd (ferromagnetic in r²SCAN, unlike the real metal; the moments lower that metal by about 10 meV per Pd atom) and fcc Al.", "Our list of phases has no other structure of this formula, so none was compared."], "values": {"formation_energy_eV_per_atom": -0.915, "energy_above_hull_meV_per_atom": 27, "cohesive_energy_eV_per_atom": 5.79, "band_gap_eV": 0.0, "states_at_fermi_level_per_eV_per_atom": 0.29, "unenhanced_sommerfeld_coefficient_mJ_per_K2_per_mol_of_atoms": 0.69, "density_g_per_cm3": 10.69, "volume_Å3_per_atom": 14.5, "magnetic_order": "none", "formation_energy_with_spin_orbit_eV_per_atom": -0.907, "band_gap_with_spin_orbit_eV": 0.0, "states_at_fermi_level_with_spin_orbit_per_eV_per_atom": 0.27, "dimensions_of_bonding": 3, "is_polar": false, "nearest_neighbours_Å": {"Ir–Al": 2.69, "Ti–Ir": 2.69, "Ti–Pd": 2.69}, "neighbours": {"Ti": "4 Ir at 2.69 Å, 4 Pd at 2.69 Å and 4 Al at 2.86 Å [cuboctahedron]", "Ir": "4 Ti at 2.69 Å, 4 Al at 2.69 Å and 4 Pd at 2.86 Å [cuboctahedron]", "Pd": "4 Ti at 2.69 Å, 4 Al at 2.69 Å and 4 Ir at 2.86 Å [cuboctahedron]", "Al": "4 Ir at 2.69 Å, 4 Pd at 2.69 Å and 4 Ti at 2.86 Å [cuboctahedron]"}, "lowest_mixture_of_other_formulas": [{"formula": "PdAl", "space_group": "P2_13", "share_of_atoms": 0.5, "formation_energy_eV_per_atom": -0.926, "structure_is_from": "the Materials Project"}, {"formula": "TiIr", "space_group": "Cmmm", "share_of_atoms": 0.5, "formation_energy_eV_per_atom": -0.957, "structure_is_from": "OQMD"}], "energy_above_that_mixture_meV_per_atom": 27}, "structure": {"cell": {"a": 4.042, "c": 7.1}, "sites": [["Ti", "2a", 0, 0, 0], ["Ir", "2c", 0, 0.5, 0.25], ["Pd", "2d", 0, 0.5, 0.75], ["Al", "2b", 0, 0, 0.5]], "relaxed_in": "r²SCAN", "before_relaxation": {"source": "a calculated one from the Alexandria database", "space_group": "I-4m2", "cell": {"a": 4.07, "c": 7.141}, "sites": [["Ti", "2a", 0, 0, 0], ["Ir", "2c", 0, 0.5, 0.25], ["Pd", "2d", 0, 0.5, 0.75], ["Al", "2b", 0, 0, 0.5]]}}, "notes_on_the_results": {"notes": ["No lower state came from starting with parallel or opposed spins.", "It has no gap, as the valence and conduction bands overlap, by at least 0.48 eV.", "With spin–orbit coupling it has no gap, as the valence and conduction bands overlap by at least 0.42 eV. Without it there is none, as they overlap by at least 0.48 eV. The two overlaps come from different k-points, so a change in them needn't all be the coupling's."]}, "run_times": {"relaxation_and_ground_state": ["The learned potential PET-MAD, first guess at the structure, which DFT may not use (4 atoms): 13 s on 4 vCPUs (AMD EPYC).", "r²SCAN single point, 8 runs: from 5 s (4 atoms, 144 k-points, spin-polarised) to 18 s (8 atoms, 288 k-points, spin-polarised, light settings) on 4 vCPUs (AMD EPYC), summing to 82 s.", "r²SCAN relaxation (4 atoms, 9×9×9 k-mesh, 6 steps): 11 s on 4 vCPUs (AMD EPYC).", "r²SCAN relaxation (4 atoms, 3,888 k-points, 3 steps): 9 s on 16 vCPUs (AMD EPYC).", "r²SCAN single point with band energies, 3 runs (4 atoms, 800 k-points): from 7 s (bands at 27 k-points) to 14 s (bands at 301 k-points) on 4 vCPUs (AMD EPYC), summing to 30 s.", "r²SCAN single point with band energies (4 atoms, 800 k-points, bands at 1,204 k-points): 10 s on 16 vCPUs (AMD EPYC).", "r²SCAN single point with density of states (4 atoms, 14×14×14 k-mesh): 12 s on 4 vCPUs (AMD EPYC).", "r²SCAN+SOC single point with density of states (4 atoms, 14×14×14 k-mesh): 15 s on 16 vCPUs (AMD EPYC).", "r²SCAN+SOC single point with band energies (4 atoms, 14×14×14 k-mesh, bands at 12 k-points): 14 s on 16 vCPUs (AMD EPYC).", "Together these used 23 vCPU-minutes."]}}